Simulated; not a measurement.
{"formula": "K3Sc2PaSe6", "space_group": "C2/m", "property": "relaxed structure and formation energy", "method": {"name": "r²SCAN+rVV10", "program": "dft", "known_error": "On compounds of Pa to Cm in our tests, with or without rVV10, it missed over 50 measured formation enthalpies by 0.07 to 0.08 eV per atom and 147 volumes by 2.2% on average. Its competing phases and elements may have used any of our builds. Put on one zero, their energies agreed within 0.13 meV per atom in nine of ten, but about one magnetic run in fifty ended in another state."}, "notes": ["A learned potential took the relaxation's first steps, and DFT finished it. No distortion of lower symmetry was looked for, except any that an order of spins or orbitals brings, so the crystal may be unstable against one.", "The values with spin–orbit coupling rest on a further run, with no atom moved and the spins started along c. All the others leave it out. With Pa to Cm we haven't tested the coupling's effect on the formation energy against measurement, and it can differ much between functionals and between programs.", "The hull is built from a list of measured and predicted phases of these elements, in the same method. Most of those were relaxed by a learned potential and then loosely by DFT, which in a few left the potential's cell as it was.", "In our tests the cohesive energies of 22 transition metals missed by 0.4 eV per atom on average, and a compound carries its elements' errors in proportion.", "In our tests the cohesive energies of Th to Cm missed by up to 1 eV per atom.", "The states at the Fermi level are averaged over about 0.1 eV.", "A label such as K1 counts that element's sites, in the structure's order.", "The formation energy is relative to bcc K, hcp Sc (ferromagnetic in r²SCAN+rVV10, unlike the real metal; the moments lower that metal by about 40 meV per Sc atom), tetragonal Pa and trigonal Se.", "Our list of phases has no other structure of this formula, so none was compared.", "Few compounds of Pa have been made, so a missing competing phase is likelier than usual.", "A partly filled 5f shell has several states in r²SCAN, and a calculation can end in one that is up to 0.1 eV per atom above the lowest, with another gap and another ranking of the magnetic orders.", "The moments on protactinium are the spins alone, without the orbital moment, which opposes the spin and is usually as large or larger. The real moments on protactinium, and their order, may be quite different, or they may vanish.", "Protactinium has no stable isotope, so this crystal is radioactive.", "r²SCAN puts the filled 5f levels of protactinium too high and the empty ones too low, which can close a gap.", "r²SCAN+rVV10 can give a metal moments that are too large, or that the real one lacks, and can choose the wrong order."], "structure": {"cell": {"a": 7.029, "b": 12.173, "c": 7.925, "beta": 107.23}, "sites": [["K", "2a", 0, 0, 0], ["K", "4g", 0, 0.336, 0], ["Sc", "4h", 0, 0.1671, 0.5], ["Pa", "2d", 0, 0.5, 0.5], ["Se", "4i", 0.2224, 0, 0.703], ["Se", "8j", 0.2408, 0.3274, 0.7041]], "relaxed_in": "r²SCAN+rVV10", "before_relaxation": {"source": "a calculated one from the Alexandria database", "space_group": "C2/m", "cell": {"a": 7.061, "b": 12.23, "c": 8.048, "beta": 107.01}, "sites": [["K", "2a", 0, 0, 0], ["K", "4g", 0, 0.3345, 0], ["Sc", "4h", 0, 0.1667, 0.5], ["Pa", "2d", 0, 0.5, 0.5], ["Se", "4i", 0.2248, 0, 0.701], ["Se", "8j", 0.2383, 0.3289, 0.7013]]}}, "values": {"formation_energy_eV_per_atom": -1.767, "energy_above_hull_meV_per_atom": 23, "cohesive_energy_eV_per_atom": 4.62, "band_gap_eV": 0.0, "states_at_fermi_level_per_eV_per_atom": 0.52, "unenhanced_sommerfeld_coefficient_mJ_per_K2_per_mol_of_atoms": 1.23, "density_g_per_cm3": 4.68, "volume_Å3_per_atom": 26.98, "magnetic_order": "antiferromagnetic", "kind_of_order_is_decided_in_this_method": true, "net_moment_μB_per_formula_unit": 0.0, "formation_energy_with_spin_orbit_eV_per_atom": -1.765, "band_gap_with_spin_orbit_eV": 0.0, "states_at_fermi_level_with_spin_orbit_per_eV_per_atom": 0.52, "dimensions_of_bonding": 3, "is_polar": false, "nearest_neighbours_Å": {"Sc–Se": 2.77, "Pa–Se": 2.87, "K–Se": 3.19}, "neighbours": {"K1": "6 Se (2 at 3.19 and 4 at 3.27 Å) [KSe₆ octahedron, angles 76 to 104°]", "K2": "6 Se (2 at 3.20, 2 at 3.26 and 2 at 3.28 Å) [KSe₆ octahedron, angles 76 to 104°]", "Sc": "6 Se at 2.77 Å [ScSe₆ octahedron, angles 86 to 92°]", "Pa": "6 Se (2 at 2.87 and 4 at 2.88 Å) [PaSe₆ octahedron, angles 86 to 94°]", "Se1": "2 Sc at 2.77 Å, 1 Pa at 2.87 Å and 3 K (1 at 3.19 and 2 at 3.26 Å)", "Se2": "2 Sc at 2.77 Å, 1 Pa at 2.88 Å and 3 K (1 at 3.20, 1 at 3.27 and 1 at 3.28 Å)"}, "shortest_distances_of_other_pairs_Å": {"K–K": 3.99}, "lowest_mixture_of_other_formulas": [{"formula": "KScSe2", "space_group": "R-3m", "share_of_atoms": 0.667, "formation_energy_eV_per_atom": -1.891, "structure_is_by_analogy": true}, {"formula": "K2PaSe3", "space_group": "C2/m", "share_of_atoms": 0.25, "formation_energy_eV_per_atom": -1.662, "structure_is_from": "Alexandria"}, {"formula": "PaSe", "space_group": "C2/m", "share_of_atoms": 0.083, "formation_energy_eV_per_atom": -1.358, "structure_is_by_analogy": true}], "energy_above_that_mixture_meV_per_atom": 23}, "notes_on_the_results": {"notes": ["Through its 6 Se, Sc shares edges with 3 Sc and 3 Pa. Through its 6 Se, Pa shares edges with 6 Sc. That count leaves out K."]}, "run_times": {"relaxation_and_ground_state": ["The learned potential PET-MAD, first guess at the structure, which DFT may not use (12 atoms): 8 s on 4 vCPUs (AMD EPYC).", "r²SCAN+rVV10 single point (12 atoms, 30 k-points, spin-polarised): 34 s on 4 vCPUs (Intel Xeon).", "r²SCAN+rVV10 single point, 13 runs: from 12 s (12 atoms, 180 k-points, light settings) to 92 s (24 atoms, 90 k-points, spin-polarised, light settings) on 16 vCPUs, summing to 8.7 min.", "r²SCAN+rVV10 relaxation (12 atoms, 108 k-points, spin-polarised, 4 steps): 65 s on 16 vCPUs (Intel Xeon).", "r²SCAN+rVV10 single point with band energies (24 atoms, 147 k-points, bands at 129 k-points, spin-polarised): 3.9 min on 16 vCPUs (Intel Xeon).", "r²SCAN+rVV10 single point with density of states (24 atoms, 30 k-points, 240-point k-mesh for the density of states, spin-polarised): 2.0 min on 16 vCPUs (Intel Xeon).", "r²SCAN+rVV10+SOC single point with density of states (24 atoms, 30 k-points, 240-point k-mesh for the density of states): 3.9 min on 16 vCPUs (Intel Xeon).", "Together these used 5.3 vCPU-hours."]}}